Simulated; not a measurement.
{"formula": "Li2CaGeO4", "space_group": "I-42m", "property": "point defect", "of": {"defect": "interstitial H"}, "method": {"name": "HSE06 supercell at one k-point, with the atoms held where r²SCAN left them after a search in PBEsol, and corrected for its size", "program": "VASP 6.6.1, with our DFT code for the band gap and the permittivities, and pydefect 0.10.1 for the correction", "known_error": "Hydrogen's levels were 0.09 eV from measured ones on average in eight semiconductors, though in wide gaps it came out deep where a shallow state is also seen."}, "notes": ["Charges from +1 to −1 were calculated, in a supercell of 64 atoms whose images lie 9.8 Å apart. There, at one mean-value k-point, away from Γ, VASP relaxed nine defect structures with PBEsol, and then, with r²SCAN, the best at each charge that the defect held. A relaxation stops, often at its first step in the second functional, once it is predicted to gain under 4 meV more in the first or 8 meV in the second, and that gain is counted. One that runs out of steps may have up to 50 meV left. The size correction (after Kumagai and Oba) uses a static permittivity of 8.2 to 12.1 by axis.", "Only its likeliest places were calculated, so a lower one may have been missed. Only the nearest neighbours are listed, so longer bonds may be left out.", "The remaining notes are on the crystal's structure and ground state.", "The gap in r²SCAN is typically 20 to 30% too narrow, by our tests."], "caution": "Some of these results are doubtful; see the notes after them.", "structure": {"cell": {"a": 5.124, "c": 6.583}, "sites": [["Li", "4d", 0, 0.5, 0.25], ["Ca", "2a", 0, 0, 0], ["Ge", "2b", 0, 0, 0.5], ["O", "8i", 0.2019, 0.2019, 0.3508]], "relaxed_in": "r²SCAN", "starting_structure": "a measured one from the Crystallography Open Database"}, "values": {"host_band_gap_eV": 6.17, "stable_charges": [1, -1], "transition_levels": [{"charges": "+1/-1", "above_valence_band_eV": 4.42, "below_conduction_band_eV": 1.75}]}, "ground_state": {"method": "r²SCAN", "program": "our DFT code", "energy_above_hull_meV_per_atom": 0, "magnetic_order": "none"}, "notes_on_the_results": {"notes": ["VASP then ran HSE06 on four of the defect's structures and on the perfect cell, with the atoms held. Those are the states that were stable in r²SCAN or might become so, and the hybrid hasn't tested any other charge. The valence-band top is the perfect cell's highest level, moved by r²SCAN's step from its k-point to the true top, and the gap of 6.2 eV is HSE06's by our DFT code.", "As the Fermi level rises through the gap, the defect's charge goes from +1 to −1. (+1/−1) lies 4.42 eV above the valence-band top and 1.75 eV below the conduction-band bottom. It takes more than one electron at once (negative U), and there the charge 0 lies 1.11 eV higher.", "Counting from the valence-band top, the study from r²SCAN's energies, in the same gap, has (+1/−1) at 4.32 eV.", "At a charge of +1, it has 1 O at 0.99 Å. At a charge of −1, it has 1 Ge at 1.65 Å, 2 Li at 1.93 Å and 1 Ca at 2.09 Å.", "HSE06 often makes so wide a gap too narrow, by a few tenths of an eV or, in the widest, by over 2 eV, so levels may lie further from one edge or both than is given, and one just inside the true gap may be missed."]}, "run_times": {"this_property": ["Our DFT code, r²SCAN single point (8 atoms, 5×5×5 k-mesh): 5 s on 4 vCPUs (AMD EPYC).", "Our DFT code, HSE06 single point with band energies (8 atoms, 75 k-points, bands at 3 k-points): 18 s on 16 vCPUs (AMD EPYC).", "Our DFT code, r²SCAN single point with band energies (8 atoms, 6×6×6 k-mesh, bands at 4 k-points): 7 s on 4 vCPUs (AMD EPYC).", "Our DFT code, r²SCAN DFPT Γ-point phonons, permittivity and Born charges with their ground state (8 atoms, 5×5×5 k-mesh, further k-points of its own for the field's response): 22 s on 4 vCPUs (AMD EPYC).", "pydefect, finite-size charge corrections, 17 runs: 2 to 3 s each on 4 vCPUs, summing to 40 s.", "Its runs, timed or not, include those on the perfect crystal, and the semilocal search for the defect's structures."]}}